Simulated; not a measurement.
{"formula": "Dy2O3", "space_group": "Ia-3", "property": "barrier to an ion's migration", "of": {"ion": "Dy", "charge": 3, "mechanism": "vacancy", "path": "the easiest"}, "method": {"name": "HSE06 in a supercell, on paths from nudged elastic bands in the learned potential PET-OMat", "program": "Our DFT code, with UPET 0.3.1 and ASE 3.30 for the paths", "known_error": "In our tests on 21 barriers of charged defects in insulators, nearly all of them vacancies, HSE06 missed the measured one by 0.16 eV on average and was too low in 17, where r²SCAN missed by 0.13 eV; none of those had a charge of over 2, for which supercells err more."}, "notes": ["The barrier is the least energy, above the lowest form of one isolated vacancy, at which the hops that were found join into an endless path. The energy to make the vacancy, its binding to other defects, and zero-point motion are left out.", "The potential's own values come from structures that the learned potential PET-OMat relaxed and DFT didn't. The potential was trained on PBE, and has no notion of charge.", "HSE06 samples the supercell's whole zone with one special k-point.", "The limiting hop is that of DFT's path, and needn't be the one that sets the potential's own barrier.", "Within one search, any second potential only recalculates the energies, with no atom moved, and its figures aren't given here.", "An element's sites are numbered in the order in which the structure lists them.", "The search follows a limited number of forms and hops, and can miss a lower path.", "Fixed settings of the search for hops, unless a run says otherwise: BFGS relaxes the defect's forms to 0.015 eV/Å or for 150 steps, whichever comes first. A band starts with 5 to 9 images between its ends, and has springs of 1 eV/Å² and the improved tangent. FIRE moves it to 0.3 eV/Å or for 25 steps, and then, with its top image climbing and looser limits for the others, to 0.04 eV/Å or for 80 steps. A band that passes a resting place is split there. A top image that hasn't settled is then moved on its own, by BFGS. A hop is given up if its ends relax to other places, if over 0.12 eV/Å is left on its top image, or if an atom jumps over 2.2 Å between images. In a larger cell BFGS relaxes each form and saddle to 0.01 eV/Å or for 110 steps, with a saddle kept from moving along its band. Any band still running 120 minutes into the search is stopped, and so is any relaxation at 180 minutes.", "Fixed settings of DFT's correction of a hop: it takes up to 10 quasi-Newton steps, which start from the potential's force constants and move no atom over 0.2 Å. They end once the next is predicted to change the energy by under 0.02 eV, or 0.06 after the last that is allowed, and that change is added. A saddle whose first forces reach 0.15 eV/Å (rms) is also tested by a step off it, if any step is left. HSE06 takes its own such steps after the semilocal functional's, from that one's geometry and force constants wherever it has settled the cell.", "The remaining notes are on the crystal's structure and ground state.", "Dy is calculated as trivalent, with its 4f electrons held in the core, so their moment and levels are left out. Its PAW file is pslibrary's, regenerated with an added f projector that was set by agreement with VASP.", "The gap in r²SCAN is usually too narrow, but the 4f levels that are left out, above all Pr's and Tb's, can really lie inside a wide gap, and make the real one narrower still."], "caution": "Some of these results are doubtful; see the notes after them.", "structure": {"cell": {"a": 10.598}, "sites": [["Dy", "8a", 0, 0, 0], ["Dy", "24d", 0.2825, 0, 0.25], ["O", "48e", 0.0986, 0.141, 0.6295]], "relaxed_in": "r²SCAN", "starting_structure": "a calculated one from the Materials Project"}, "values": {"barrier_eV": 2.56, "path_crosses_the_crystal": "in all three directions", "hops_calculated_in_DFT": [{"between": "Dy1 and Dy2", "length_Å": 4.0, "saddle_above_the_lowest_form_eV": 2.56}, {"between": "Dy2 and Dy2", "length_Å": 4.01, "saddle_above_the_lowest_form_eV": 2.73}], "energy_above_the_lowest_form_eV": {"Dy1": 0.0, "Dy2": 0.27}, "neighbours_of_the_moving_ion": {"at_the_limiting_saddle": "3 O at 2.00 to 2.18 Å", "nearest_other_atom_there": "O at 2.87 Å", "nearest_O_there_had_they_not_moved": "1.76 to 2.21 Å", "nearest_O_when_it_is_on_its_lattice_site": "6 at 2.25 to 2.33 Å"}, "by_the_learned_potential_alone": {"barrier_without_size_correction_eV": null, "energies_along_the_limiting_hop_without_size_correction_eV": [0.0, 0.56, 1.81, 2.43, 1.95, 2.06, 1.45, 0.43, 0.06], "limiting_hop_bows_by_Å": 0.7}}, "ground_state": {"method": "r²SCAN", "program": "our DFT code", "energy_above_hull_meV_per_atom": 0, "magnetic_order_without_4f_moments": "none"}, "notes_on_the_results": {"notes": ["The supercell has 80 atoms and repeats every 10.6 Å, with the crystal's lattice held. The vacancy is made by removing Dy³⁺, against a uniform background charge, so no polaron goes with it. A real vacancy may take a lower charge than that. The lattice is r²SCAN's, and HSE06's own could give another barrier. The potential has no notion of charge, so its own energies may be those of another charge.", "As the potential relaxes it in this supercell, without DFT, the vacancy is lowest at Dy1. It is 0.06 eV higher at Dy2.", "The barrier isn't corrected for the strain between the defect and its periodic copies, which is often worth 0.1 eV. The potential's correction, from a cell of 320 atoms (18.4 Å), wasn't applied, since the potential is too far from HSE06 here. By a sum over point charges, the charge's interaction with its copies makes the barrier too high by about 1.3 eV divided by the static permittivity, which wasn't calculated.", "In the potential, and before any correction for the cell's size, the limiting hop has a resting place on the way, 0.48 eV below the saddle.", "For comparison, r²SCAN by our DFT code puts the limiting saddle 2.55 eV above the same form of the vacancy, in the same supercell, where HSE06 has 2.56.", "On the vacancy as r²SCAN had relaxed it, HSE06 found forces of 0.09 eV/Å (rms), so small that the gain from relaxing was only estimated. On the saddle as r²SCAN had relaxed it, HSE06 found forces of 0.08 eV/Å (rms), and took 1 step, which moved atoms by up to 0.08 Å.", "The potential's own barrier has no value, since the vacancy's forms shift against each other by 0.16 eV between supercells of 80 and 320 atoms. Taken as they stand, its energies give 2.40 eV in this supercell.", "The remaining notes are on the crystal's structure and ground state.", "Only estimates put some other structures of this formula higher, so one may still be lower. They rest partly on a stored DFT result in VASP's r²SCAN+rVV10, shifted by a fit to the scale of our DFT code's r²SCAN, and partly on a structure that a learned potential relaxed, and DFT didn't."]}, "run_times": {"this_property": ["Our DFT code, HSE06 single point, 7 runs: from 78 s (40 atoms, 2×2×2 k-mesh) to 4.2 min (79 atoms, 1 k-point, charged cell) on 16 vCPUs, summing to 22 min.", "Our DFT code, r²SCAN single point, 29 runs: from 9 s (40 atoms, 2×2×2 k-mesh) to 32 s (79 atoms, 1 k-point, charged cell) on 4 vCPUs, summing to 11 min.", "The learned potential PET-OMat, relaxations and nudged elastic bands for a vacancy's hops (79 atoms, at least 4 paths, minima and saddles relaxed again with 319 atoms): 5.2 min on 16 vCPUs (AMD EPYC).", "The learned potential PET-OMat, finite-difference Hessian to precondition DFT's steps, 4 runs (79 atoms): 41 to 71 s each on 4 vCPUs, summing to 3.9 min.", "Together these used 8.3 vCPU-hours."]}}